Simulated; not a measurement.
{"formula": "CoNiZnAl", "space_group": "P4mm", "property": "relaxed structure and formation energy", "method": {"name": "r²SCAN", "program": "dft", "known_error": "On magnetic metals in our tests, it missed measured formation enthalpies by 0.08 eV per atom and volumes by 2% on average. Its competing phases and elements may have used any of our builds. Put on one zero, their energies agreed within 0.13 meV per atom in nine of ten, but about one magnetic run in fifty ended in another state."}, "notes": ["A learned potential took the relaxation's first steps, and DFT finished it. No distortion of lower symmetry was looked for, except any that an order of spins or orbitals brings, so the crystal may be unstable against one.", "The hull is built from a list of measured and predicted phases of these elements, in the same method. Most of those were relaxed by a learned potential and then loosely by DFT, which in a few left the potential's cell as it was.", "In our tests the cohesive energies of 22 transition metals missed by 0.4 eV per atom on average, and a compound carries its elements' errors in proportion.", "The states at the Fermi level are averaged over about 0.1 eV.", "Our list of phases has no other structure of this formula, so none was compared.", "r²SCAN puts the magnetic metals Cr, Fe and Co too low in energy beside many of their compounds, so one that has been made can seem unstable, most of all where that element is among its competing phases. In our tests, the formation energies of CoSb, Co₂P, Zr₂Co, HfCo₂, FeGe, FeSi and Cr₃Si lay about 0.1 to 0.2 eV per atom above measured ones, but those of Pt's alloys with Cr or Fe (CrPt₃, FePt, FePt₃ and Fe₃Pt) lay about as far below.", "r²SCAN can give a metal moments that are too large, or that the real one lacks, and can choose the wrong order."], "values": {"formation_energy_eV_per_atom": -0.36, "energy_above_hull_meV_per_atom": 35, "cohesive_energy_eV_per_atom": 3.97, "band_gap_eV": 0.0, "states_at_fermi_level_per_eV_per_atom": 0.3, "unenhanced_sommerfeld_coefficient_mJ_per_K2_per_mol_of_atoms": 0.71, "density_g_per_cm3": 7.51, "volume_Å3_per_atom": 11.61, "magnetic_order": "antiferromagnetic", "kind_of_order_is_decided_in_this_method": true, "net_moment_μB_per_formula_unit": 0.0, "dimensions_of_bonding": 3, "is_polar": true, "nearest_neighbours_Å": {"Co–Al": 2.45, "Ni–Al": 2.47, "Co–Zn": 2.48}, "neighbours": {"Co": "4 Al at 2.45 Å, 4 Zn at 2.48 Å, 2 Ni at 2.82 and 2.92 Å and 4 Co at 2.85 Å", "Ni": "4 Al at 2.47 Å, 4 Zn at 2.49 Å, 2 Co at 2.82 and 2.92 Å and 4 Ni at 2.85 Å", "Zn": "4 Co at 2.48 Å, 4 Ni at 2.49 Å, 2 Al at 2.84 and 2.90 Å and 4 Zn at 2.85 Å", "Al": "4 Co at 2.45 Å, 4 Ni at 2.47 Å, 2 Zn at 2.84 and 2.90 Å and 4 Al at 2.85 Å"}, "lowest_mixture_of_other_formulas": [{"formula": "CoAl", "space_group": "Pm-3m", "share_of_atoms": 0.5, "formation_energy_eV_per_atom": -0.537, "structure_is_from": "the Materials Project"}, {"formula": "NiZn", "space_group": "P4/mmm", "share_of_atoms": 0.5, "formation_energy_eV_per_atom": -0.254, "structure_is_from": "the Materials Project"}], "energy_above_that_mixture_meV_per_atom": 35}, "structure": {"cell": {"a": 2.846, "c": 5.735}, "sites": [["Co", "1a", 0, 0, 0], ["Ni", "1a", 0, 0, 0.4915], ["Zn", "1b", 0.5, 0.5, 0.7471], ["Al", "1b", 0.5, 0.5, 0.2422]], "relaxed_in": "r²SCAN", "before_relaxation": {"source": "a calculated one from the Alexandria database", "space_group": "P4mm", "cell": {"a": 2.879, "c": 5.744}, "sites": [["Co", "1a", 0, 0, 0], ["Ni", "1a", 0, 0, 0.4864], ["Zn", "1b", 0.5, 0.5, 0.7447], ["Al", "1b", 0.5, 0.5, 0.2369]]}}, "notes_on_the_results": {"notes": ["The formation energy is relative to ferromagnetic fcc Co (lower in r²SCAN than its usual form), ferromagnetic fcc Ni, hcp Zn and fcc Al.", "Its electrons could fill whole bands, but these overlap the next by at least 1.49 eV."]}, "run_times": {"relaxation_and_ground_state": ["The learned potential PET-OMat, first guess at the structure, which DFT may not use (4 atoms): 9 s on 4 vCPUs (AMD EPYC).", "r²SCAN single point, 19 runs: from 8 s (4 atoms, 648 k-points, light settings) to 25 s (8 atoms, 864 k-points, spin-polarised) on 4 vCPUs (AMD EPYC), summing to 4.8 min.", "r²SCAN single point (8 atoms, 980 k-points, spin-polarised): 13 s on 16 vCPUs (AMD EPYC).", "r²SCAN relaxation, 2 runs (4 atoms, 810 k-points): 13 s (7 steps) and 15 s (6 steps) on 4 vCPUs (AMD EPYC).", "r²SCAN relaxation, 3 runs: from 13 s (8 atoms, 392 k-points, spin-polarised, 6 steps) to 15 s (8 atoms, 400 k-points, spin-polarised, 6 steps) on 16 vCPUs (AMD EPYC), summing to 42 s.", "r²SCAN single point with band energies (8 atoms, 864 k-points, bands at 205 k-points, spin-polarised): 19 s on 16 vCPUs (AMD EPYC).", "Together these used 41 vCPU-minutes."]}}